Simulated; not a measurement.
{"formula": "CaGa2As2", "space_group": "P2/m", "property": "spin–orbit splittings at the band edges", "method": {"name": "r²SCAN with spin–orbit coupling", "program": "dft", "known_error": "In our tests on 11 semiconductors with no atom heavier than tellurium, r²SCAN's split-off energies were typically 5% under the measured ones (in Carrier and Wei, arXiv:cond-mat/0403409), while its gaps are usually too narrow, and its spin splittings have had only one test against measurement (Sakano et al., arXiv:1205.3005)."}, "notes": ["The bands, and so the gap, were made self-consistent with spin–orbit coupling, with no atom moved.", "The crystal has an inversion, which with time reversal keeps every level twofold, so no band's spins are split.", "Coordinates of k are in the reciprocal axes of the conventional cell."], "caution": "The crystal's structure or ground state is in some doubt; see the notes after the results.", "values": {"r²SCAN_gap_without_the_coupling_eV": 0.8, "r²SCAN_gap_with_the_coupling_eV": 0.8, "valence_top_at": "zone-boundary point k = (0.5, 0, −0.5)", "conduction_bottom_at": "zone-boundary point k = (0.5, 0, −0.5)", "valence_spin_splitting_meV": 0, "valence_spin_splitting_coefficient_α_eV_Å": 0, "conduction_spin_splitting_meV": 0, "conduction_spin_splitting_coefficient_α_eV_Å": 0}, "structure": {"cell": {"a": 9.377, "b": 3.984, "c": 12.282, "beta": 95.42}, "sites": [["Ca", "1a", 0, 0, 0], ["Ca", "1g", 0.5, 0, 0.5], ["Ca", "2n", 0.2041, 0.5, 0.2739], ["Ga", "2m", 0.1095, 0, 0.5618], ["Ga", "2m", 0.3969, 0, 0.0544], ["Ga", "2n", 0.1899, 0.5, 0.8229], ["Ga", "2n", 0.3942, 0.5, 0.7171], ["As", "2m", 0.0403, 0, 0.7568], ["As", "2m", 0.4435, 0, 0.2585], ["As", "2n", 0.2343, 0.5, 0.0263], ["As", "2n", 0.2644, 0.5, 0.5269]], "relaxed_in": "r²SCAN", "starting_structure": "a guess, made by putting other elements into another crystal's structure, and relaxing or resizing it with learned potentials"}, "ground_state": {"method": "r²SCAN", "program": "dft", "energy_above_hull_meV_per_atom": 8, "magnetic_order": "none"}, "notes_on_the_results": {"notes": ["Without the coupling, neither edge is a threefold level that lies clear of the other bands, so no split-off energy is given.", "The remaining notes are on the crystal's structure and ground state.", "The crystal lies 8 meV per atom above another structure of this formula, one built by analogy with a form of CaGa₂P₂, in space group P6_3/mmc.", "Another structure of this formula, one from the Materials Project in space group R-3m, lies 6 meV per atom below the crystal.", "At its size, the gap in r²SCAN is typically 20 to 40% too narrow, by our tests, and can be under half the real one."]}, "run_times": {"this_property": ["r²SCAN+SOC single point with band energies (20 atoms, 24 k-points, with a search for the band edges over many further k-points): 33 s on 16 vCPUs (AMD EPYC)."]}}